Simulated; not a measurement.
{"material": "amorphous Ta₁O₂.₁₄N₀.₂₄ on monolayer MoS₂", "family": "amorphous insulators on monolayer channels", "design": {"channel": "MoS2", "host": "Ta", "guest": null, "share": 0.3, "nitrogen": 0.1}, "what": "band alignment of amorphous Ta₁O₂.₁₄N₀.₂₄ and monolayer MoS₂, as the mean of 16 stacks", "method": "A stack is periodic, with one perfect trigonal prismatic sheet of 12 formula units between the two faces of a film of the insulator. The film was melted and quenched alone by the learned potential PET-MAD, with every mass set to 25 u, and four hydrogens on each face, which extra anions balance (two H₂O in an oxide). Restraints kept it within 21 Å, the anions apart, and each hydrogen on an anion near its face. That potential, with D3's dispersion, laid the sheet on the film and set the stack's height. Then r²SCAN+rVV10 relaxed its atoms for up to about eight steps at Γ, and r²SCAN at one other k-point lined up the sheet and the film's middle by the potentials at their atoms. The insulator's edges are medians over 6 cells of the glass alone, which PET-MAD quenched and r²SCAN relaxed. They are from PBE0 with 1/ε∞ of exact exchange, in one snapshot of PET-MAD's zero-point and 300 K vibrations. The sheet is cut from the 2H crystal, as r²SCAN+rVV10 relaxes that. Its edges are the free sheet's in HSE06, each moved as spin–orbit coupling moves r²SCAN's. The code is our DFT code, but for the crystal, the spin–orbit shifts and the glass's ε∞, which are VASP's. The optical permittivity is from r²SCAN in VASP.", "check_against_measurements": {"summary": "This method failed its check, against 20 barriers for holes by photoemission on MoS₂ and WS₂ of one or more layers. A change of insulator was 1.31 eV off (root mean square), where 0.5 was allowed and predicting no change gives 1.28. The values were 1.0 eV off, and the worst, one each of TiO₂ and ZnO, 2.5 eV. Three changes of channel on silica were 0.95 eV off, against 0.57. Six conduction edges by internal photoemission were from 0.4 eV too low to 1.4 eV too high. These figures are from before hydrogen was tethered to the anions in the melt. The channel's gap, which the barrier for electrons subtracts, is unchecked, as are the density, the permittivity and the bonds.", "properties": {}}, "caveats": ["The barriers rest on the dipoles of the film's faces, which the potential and the assumed amount of hydrogen set, and the standard errors leave that out. The potential feels no long-range field, and nothing keeps a film unpolarised. So a stack's barriers are for the film's middle, between faces whose own can differ by 2 eV. An insulator that is grown on a sheet may meet it quite differently, and its screening of the sheet's gap isn't included.", "A stack has a gap if r²SCAN gives it over 0.3 eV at its one k-point. The others are averaged in, and the mean is unsound if they are the majority.", "By our own rule, a cell is partly crystallised if its cations' strongest Bragg peak is over half a perfect crystal's. Glassy ones have 0.15 to 0.4 of it, and some lie between.", "The hybrid's gaps of these glasses can miss those of real films by about 2 eV either way. Silica's is 9.9 eV against a measured 8.9 (Afanas'ev and Stesmans, 2000).", "The quick quench leaves defects in some films, such as molecules of water, or silicon with under four anions."], "percent_of_stacks_with_a_gap": 100.0, "channel_gap_ev": 2.088, "values": {"electron_barrier_ev": 0.907, "hole_barrier_ev": 1.786, "insulator_gap_ev": 4.781, "density_g_cm3": 7.272, "optical_permittivity": 4.329}, "standard_errors_of_sampling": {"electron_barrier_ev": 0.111, "hole_barrier_ev": 0.133, "insulator_gap_ev": 0.091, "density_g_cm3": 0.101, "optical_permittivity": 0.048}, "standard_deviation_between_stacks_ev": 0.389, "with_the_glass_edges_from": {"r2scan": {"electron_barrier_ev": 0.265, "hole_barrier_ev": 0.965}, "hse06": {"electron_barrier_ev": 0.629, "hole_barrier_ev": 1.47}, "dielectric_dependent_pbe0_at_rest": {"electron_barrier_ev": 0.948, "hole_barrier_ev": 1.772}}, "partly_crystallised_but_counted_with_the_rest": {"stacks": "0 of 16", "cells_of_the_glass": "0 of 6"}, "estimate_for_four_sheets": {"how": "No such stack was calculated. Four free sheets' edges are placed by the potentials at their outermost sheet's atoms, in the monolayer's line-up. They are from a 6×6 k-mesh, which can widen the gap by about 0.1 eV.", "electron_barrier_ev": 0.915, "hole_barrier_ev": 2.326, "channel_gap_ev": 1.541}, "definitions": "The barrier for holes is the channel's valence edge less the insulator's, and that for electrons is the insulator's conduction edge less the channel's. By our own rule, the glass's valence edge passes over one filled level for every 20 anions, which in oxides usually puts it 0.2 to 0.7 eV under the highest, and with nitrogen can put it further. Its conduction edge passes over up to as many empty levels that are spread over fewer than ten atoms.", "run_times": ["r²SCAN and HSE06 on the channel in our DFT code, 2 runs (3 to 12 atoms): 8 to 30 s each on 16 vCPUs (AMD EPYC, Intel Xeon).", "melt, quench and vibrations of the glass with PET-MAD, 6 runs (98 atoms): 808 to 2,066 s each on 4 vCPUs (AMD EPYC, Intel Xeon).", "r²SCAN relaxation of the glass in our DFT code, 6 runs (98 atoms): 106 to 384 s each on 16 vCPUs (AMD EPYC).", "levels of the glass in our DFT code, once with HSE06 and twice with dielectric-dependent PBE0, 6 runs (98 atoms): 179 to 394 s each on 16 vCPUs (AMD EPYC).", "melt and quench of the film with PET-MAD, 16 runs (120 atoms): 1,098 to 4,220 s each on 4 vCPUs (AMD EPYC, Intel Xeon).", "relaxation of the sheet on the film with PET-MAD and D3, 16 runs (156 atoms): 363 to 611 s each on 4 vCPUs (AMD EPYC, Intel Xeon).", "r²SCAN+rVV10 relaxation of the stack in our DFT code, 16 runs (156 atoms): 63 to 130 s each on 16 vCPUs (AMD EPYC, Intel Xeon)."]}